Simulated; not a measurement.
{"material": "W(110) on ZrSiO₄(100) (zircon structure)", "family": "metal films on oxides and halides", "design": {"metal": "W(110)", "substrate": "ZrSiO4(100)"}, "interface": "W(110) on ZrSiO₄(100) (zircon structure)", "metal_structure": "bcc", "model": "A clean film on a clean face, at 0 K. It is strained to a common cell with at least six of its atoms to a layer, and never to a smaller one or a multiple of that, even where the two lattices match, so it usually meets the face at many different sites. The work of adhesion is the work to part them, or twice the metal's surface energy if that is less. The contact angle follows from it by the Young–Dupré equation.", "method": "r²SCAN+rVV10 with PAW at 450 eV, in the DFT code. The learned potential PET-MAD searched for the face's reconstruction and the film's placing, and DFT relaxed the lowest that it found, with the ceramic's lower half held and the film's outer layers rigid. There is no dipole correction. Each material's crystal and surface energy, and an insulator's band edges, were calculated once beforehand, and aren't among this design's timed runs.", "check_against_measurements": {"summary": "The work of adhesion was compared with published wetting, mostly read at second hand (Harding 1970, Ogino 1973, Li 1992, Gladkikh 2015, and others). Nearly all is of liquid drops, whose works were divided by 0.78, the median ratio of the liquids' measured tensions to the calculated surface energies. On 46 pairs, changes were 0.73 J/m² off, against 0.84 for predicting none, but changes of substrate alone were no better than predicting none, and Fe, Co and Ni on silica came out about 1 J/m² too low. So the least change is supported only for a change of metal. A single contact angle, fitted to all pairs, does better, at 0.60. Pairs that reacted in the laboratory were left out, though some are allowed here, such as Ti on MgO. The angle was not scored, and the height and the barrier are unchecked. Three pairs that were found later, on Y₂O₃ and BaTiO₃, were missed by 0.4 to 0.6 J/m², and leave those figures nearly as they are. Only 16 of the listed crystals were compared, so the rest are unchecked, as are films of Sb, Bi and compounds.", "properties": {"work of adhesion": {"bar": "missed, with an error in a change of 0.73 J/m² where at most 0.45 was allowed, and 73% of signs right where 80% were needed", "least_change_taken_as_resolved": "0.8 J/m²"}}, "failed": {"a work of adhesion's change between two substrates": "an error in a change of 0.68 J/m², against a bar of 0.45 and 0.60 for predicting no change"}}, "known_limit": "The work to part is the strained film's, while the metal's surface energy is the unstrained one. The contact angle, the cap on the work of adhesion and any interface energy therefore mix the two, and may be biased where the strain changes the film's area by over 5%, as it does in this cell. The size of that bias wasn't calculated.", "work_of_adhesion_J_per_m2": 1.22, "work_to_part_J_per_m2": 1.22, "work_to_part_before_sides_relax_J_per_m2": 1.81, "work_to_part_by_PET_MAD_J_per_m2": 0.8, "given_back_as_sides_relax_J_per_m2": {"film": 0.12, "ceramic": 0.46}, "contact_angle_degrees": 133, "metal_surface_energy_J_per_m2": 3.91, "ceramic_surface_energy_mean_of_both_faces_J_per_m2": 1.28, "first_layer_above_highest_ceramic_atom_angstrom": 1.98, "first_layer_to_nearest_ceramic_atom": {"W–O": {"least_angstrom": 2.05, "mean_angstrom": 2.81, "film_atoms": 12, "film_atoms_near_the_least": 4, "near_means_within_angstrom": 0.35}, "W–Zr": {"least_angstrom": 3.3, "mean_angstrom": 3.69, "film_atoms": 12, "film_atoms_near_the_least": 4, "near_means_within_angstrom": 0.35}, "W–Si": {"least_angstrom": 3.35, "mean_angstrom": 3.72, "film_atoms": 12, "film_atoms_near_the_least": 5, "near_means_within_angstrom": 0.35}}, "in_the_top_angstrom_of_a_cell_of_the_bare_face": "2 O", "area_angstrom2": 79.1, "film_principal_strains": [-0.0147, -0.0538], "angle_as_laid_between_film_shortest_in_plane_bond_and_face_shortest_repeat_degrees": 55.8, "k_mesh": [4, 2, 1], "electron_barrier_with_HSE06_edges_eV": 1.92, "ceramic_HSE06_gap_on_its_mesh_eV": 6.51, "barrier_range_over_the_middle_atoms_eV": 0.32, "barrier_definition": "The bulk's HSE06 conduction edge, lined up on the electrostatic potential at the slab's middle atoms, less the slab's r²SCAN+rVV10 Fermi level. The range is the span of those atoms' line-ups. That span is between single sites of a thin, relaxed slab, and isn't the mean's error. In 173 test designs the innermost atoms alone moved the mean by at most about 0.25 eV.", "bulk_HSE06_and_r2SCAN_edges_seconds_on_16_CPUs": 24, "structure_relaxed_by_PET_MAD": {"cell_angstrom": [[5.982, 0.0, 0.0], [0.0, 13.215, 0.0], [0.0, 0.0, 28.804]], "elements": ["O", "O", "O", "O", "Zr", "Zr", "Si", "Si", "O", "O", "O", "O", "Zr", "Zr", "Si", "Si", "O", "O", "O", "O", "O", "O", "O", "O", "O", "O", "O", "O", "Zr", "Zr", "Si", "Si", "O", "O", "O", "O", "Zr", "Zr", "Si", "Si", "O", "O", "O", "O", "O", "O", "O", "O", "O", "O", "O", "O", "Zr", "Zr", "Si", "Si", "O", "O", "O", "O", "Zr", "Zr", "Si", "Si", "O", "O", "O", "O", "O", "O", "O", "O", "W", "W", "W", "W", "W", "W", "W", "W", "W", "W", "W", "W", "W", "W", "W", "W", "W", "W", "W", "W", "W", "W", "W", "W", "W", "W", "W", "W", "W", "W", "W", "W", "W", "W", "W", "W", "W", "W", "W", "W", "W", "W", "W", "W", "W", "W", "W", "W"], "positions_angstrom": [[2.499, 1.65, 5.501], [2.499, 8.258, 5.501], [3.483, 4.954, 5.5], [3.483, 11.562, 5.5], [5.163, 4.954, 6.722], [5.163, 11.561, 6.722], [3.704, 1.65, 6.563], [3.704, 8.258, 6.563], [4.842, 2.841, 6.546], [4.842, 9.449, 6.546], [4.843, 0.46, 6.547], [4.843, 7.068, 6.547], [0.819, 1.65, 6.723], [0.819, 8.258, 6.723], [2.278, 4.953, 6.563], [2.278, 11.56, 6.563], [1.141, 6.144, 6.547], [1.141, 12.751, 6.547], [1.14, 3.763, 6.546], [1.14, 10.371, 6.546], [2.723, 1.651, 7.91], [2.723, 8.258, 7.91], [3.261, 4.954, 7.909], [3.261, 11.562, 7.909], [5.646, 4.955, 8.768], [5.646, 11.562, 8.768], [0.336, 1.653, 8.768], [0.336, 8.26, 8.768], [2.243, 1.652, 9.986], [2.243, 8.259, 9.986], [0.748, 4.956, 9.986], [0.748, 11.563, 9.986], [1.818, 6.174, 9.986], [1.818, 12.781, 9.986], [1.818, 3.737, 9.986], [1.818, 10.345, 9.986], [3.739, 4.956, 9.986], [3.739, 11.563, 9.986], [5.235, 1.652, 9.986], [5.235, 8.259, 9.986], [4.164, 2.87, 9.986], [4.164, 9.478, 9.986], [4.164, 0.434, 9.986], [4.164, 7.041, 9.986], [5.67, 4.956, 11.235], [5.683, 11.577, 11.231], [0.311, 1.655, 11.236], [0.3, 8.248, 11.231], [2.68, 1.656, 12.07], [2.623, 8.229, 12.132], [3.301, 4.958, 12.071], [3.356, 11.597, 12.13], [5.203, 4.97, 13.306], [5.3, 11.556, 13.308], [3.781, 1.631, 13.253], [3.692, 8.301, 13.333], [4.8, 2.885, 13.332], [4.791, 9.492, 13.239], [4.87, 0.433, 13.251], [4.757, 7.081, 13.39], [0.778, 1.642, 13.306], [0.68, 8.274, 13.308], [2.2, 4.982, 13.254], [2.29, 11.527, 13.334], [1.112, 6.182, 13.25], [1.226, 12.748, 13.393], [1.177, 3.729, 13.325], [1.191, 10.337, 13.243], [2.688, 1.545, 14.445], [2.603, 8.435, 14.583], [3.29, 5.067, 14.448], [3.388, 11.407, 14.578], [4.603, 20.907, 16.559], [5.976, 23.136, 16.51], [4.518, 16.526, 16.571], [6.056, 18.734, 16.568], [7.56, 20.925, 16.421], [2.983, 23.141, 16.372], [4.386, 12.139, 16.419], [5.89, 14.33, 16.568], [7.425, 16.535, 16.569], [3.049, 18.699, 16.438], [7.34, 12.152, 16.559], [2.913, 14.362, 16.437], [2.974, 20.937, 18.752], [4.462, 23.152, 18.72], [2.977, 16.531, 18.781], [4.475, 18.736, 18.788], [5.965, 20.944, 18.776], [7.475, 23.122, 18.722], [2.98, 12.124, 18.749], [4.457, 14.309, 18.787], [5.969, 16.53, 18.78], [7.478, 18.753, 18.789], [5.971, 12.117, 18.775], [7.461, 14.325, 18.788], [4.471, 20.937, 21.069], [5.966, 23.14, 21.069], [4.471, 16.532, 21.069], [5.966, 18.735, 21.069], [7.462, 20.937, 21.069], [2.975, 23.14, 21.069], [4.471, 12.127, 21.069], [5.966, 14.33, 21.069], [7.462, 16.532, 21.069], [2.975, 18.735, 21.069], [7.462, 12.127, 21.069], [2.975, 14.33, 21.069], [2.975, 20.937, 23.304], [4.471, 23.14, 23.304], [2.975, 16.532, 23.304], [4.471, 18.735, 23.304], [5.966, 20.937, 23.304], [7.462, 23.14, 23.304], [2.975, 12.127, 23.304], [4.471, 14.33, 23.304], [5.966, 16.532, 23.304], [7.462, 18.735, 23.304], [5.966, 12.127, 23.304], [7.462, 14.33, 23.304]]}, "structure_relaxed_by_DFT": {"cell_angstrom": [[5.982, 0.0, 0.0], [0.0, 13.215, 0.0], [0.0, 0.0, 28.804]], "elements": ["O", "O", "O", "O", "Zr", "Zr", "Si", "Si", "O", "O", "O", "O", "Zr", "Zr", "Si", "Si", "O", "O", "O", "O", "O", "O", "O", "O", "O", "O", "O", "O", "Zr", "Zr", "Si", "Si", "O", "O", "O", "O", "Zr", "Zr", "Si", "Si", "O", "O", "O", "O", "O", "O", "O", "O", "O", "O", "O", "O", "Zr", "Zr", "Si", "Si", "O", "O", "O", "O", "Zr", "Zr", "Si", "Si", "O", "O", "O", "O", "O", "O", "O", "O", "W", "W", "W", "W", "W", "W", "W", "W", "W", "W", "W", "W", "W", "W", "W", "W", "W", "W", "W", "W", "W", "W", "W", "W", "W", "W", "W", "W", "W", "W", "W", "W", "W", "W", "W", "W", "W", "W", "W", "W", "W", "W", "W", "W", "W", "W", "W", "W"], "positions_angstrom": [[2.499, 1.65, 5.501], [2.499, 8.258, 5.501], [3.483, 4.954, 5.5], [3.483, 11.562, 5.5], [5.163, 4.954, 6.722], [5.163, 11.561, 6.722], [3.704, 1.65, 6.563], [3.704, 8.258, 6.563], [4.842, 2.841, 6.546], [4.842, 9.449, 6.546], [4.843, 0.46, 6.547], [4.843, 7.068, 6.547], [0.819, 1.65, 6.723], [0.819, 8.258, 6.723], [2.278, 4.953, 6.563], [2.278, 11.56, 6.563], [1.141, 6.144, 6.547], [1.141, 12.751, 6.547], [1.14, 3.763, 6.546], [1.14, 10.371, 6.546], [2.723, 1.651, 7.91], [2.723, 8.258, 7.91], [3.261, 4.954, 7.909], [3.261, 11.562, 7.909], [5.646, 4.955, 8.768], [5.646, 11.562, 8.768], [0.336, 1.653, 8.768], [0.336, 8.26, 8.768], [2.243, 1.652, 9.986], [2.243, 8.259, 9.986], [0.748, 4.956, 9.986], [0.748, 11.563, 9.986], [1.818, 6.174, 9.986], [1.818, 12.781, 9.986], [1.818, 3.737, 9.986], [1.818, 10.345, 9.986], [3.739, 4.956, 9.986], [3.739, 11.563, 9.986], [5.235, 1.652, 9.986], [5.235, 8.259, 9.986], [4.164, 2.87, 9.986], [4.164, 9.478, 9.986], [4.164, 0.434, 9.986], [4.164, 7.041, 9.986], [5.658, 4.944, 11.211], [5.665, 11.565, 11.205], [0.324, 1.664, 11.211], [0.317, 8.259, 11.205], [2.682, 1.673, 12.047], [2.637, 8.253, 12.094], [3.299, 4.936, 12.048], [3.344, 11.572, 12.094], [5.191, 4.977, 13.318], [5.276, 11.559, 13.298], [3.786, 1.633, 13.23], [3.701, 8.297, 13.307], [4.797, 2.892, 13.333], [4.807, 9.487, 13.245], [4.87, 0.432, 13.186], [4.76, 7.074, 13.32], [0.79, 1.634, 13.318], [0.704, 8.267, 13.298], [2.194, 4.978, 13.23], [2.28, 11.529, 13.307], [1.11, 6.178, 13.184], [1.219, 12.752, 13.323], [1.184, 3.719, 13.336], [1.174, 10.339, 13.244], [2.694, 1.505, 14.421], [2.586, 8.411, 14.53], [3.284, 5.109, 14.423], [3.397, 11.417, 14.528], [4.572, 20.918, 16.588], [5.974, 23.136, 16.545], [4.52, 16.516, 16.56], [6.041, 18.743, 16.576], [7.543, 20.924, 16.432], [2.983, 23.137, 16.384], [4.402, 12.133, 16.432], [5.904, 14.315, 16.576], [7.424, 16.542, 16.559], [3.046, 18.697, 16.432], [7.372, 12.14, 16.588], [2.917, 14.36, 16.431], [2.985, 20.932, 18.743], [4.466, 23.149, 18.736], [2.98, 16.529, 18.752], [4.479, 18.731, 18.788], [5.976, 20.936, 18.767], [7.476, 23.124, 18.737], [2.975, 12.126, 18.742], [4.462, 14.311, 18.784], [5.971, 16.529, 18.76], [7.481, 18.748, 18.784], [5.967, 12.122, 18.767], [7.464, 14.328, 18.788], [4.475, 20.934, 21.062], [5.971, 23.137, 21.062], [4.475, 16.529, 21.062], [5.971, 18.732, 21.062], [7.466, 20.934, 21.062], [2.98, 23.137, 21.062], [4.475, 12.124, 21.062], [5.971, 14.327, 21.062], [7.466, 16.529, 21.062], [2.98, 18.732, 21.062], [7.466, 12.124, 21.062], [2.98, 14.327, 21.062], [2.98, 20.934, 23.297], [4.475, 23.137, 23.297], [2.98, 16.53, 23.297], [4.475, 18.732, 23.297], [5.971, 20.934, 23.297], [7.466, 23.137, 23.297], [2.98, 12.124, 23.297], [4.475, 14.327, 23.297], [5.971, 16.53, 23.297], [7.466, 18.732, 23.297], [5.971, 12.124, 23.297], [7.466, 14.327, 23.297]]}, "run_times": ["search of a film's placings with PET-MAD (120 atoms): 77 s on 16 vCPUs (AMD EPYC).", "r²SCAN+rVV10 relaxation of a slab, 5 runs (48 to 120 atoms): 30 to 274 s each on 16 vCPUs (AMD EPYC, Intel Xeon).", "r²SCAN+rVV10 levels of a slab (120 atoms): 184 s on 16 vCPUs (Intel Xeon)."]}